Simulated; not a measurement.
{"formula": "Ba2MgAu4In3", "space_group": "P-4m2", "property": "plasma frequency and Fermi velocity", "method": {"name": "r²SCAN", "program": "The DFT code and BoltzTraP2 26.3.1", "known_error": "In our tests on 28 metals, its plasma frequencies missed the measured ones by 13% in the median and were mostly too high, most of all in the magnets Fe and FeSn, at 1.7 and 2.6 times the measured."}, "notes": ["BoltzTraP2 interpolated the bands from 196 irreducible k-points. The sums over the Fermi surface are at 300 K, without spin–orbit coupling. The plasma frequency is Drude's, unscreened. All electrons are taken to have one mean free path λ, which isn't calculated. Correlations that make electrons heavier are left out."], "structure": {"cell": {"a": 4.929, "c": 10.785}, "sites": [["Ba", "2g", 0, 0.5, 0.2587], ["Mg", "1a", 0, 0, 0], ["Au", "1c", 0.5, 0.5, 0.5], ["Au", "1d", 0, 0, 0.5], ["Au", "2g", 0, 0.5, 0.8785], ["In", "1b", 0.5, 0.5, 0], ["In", "2g", 0, 0.5, 0.6228]], "relaxed_in": "r²SCAN", "starting_structure": "a calculated one from the Alexandria database"}, "values": {"plasma_frequency_eV": 4.07, "rms_fermi_velocity_1e5_m_per_s": 4.94, "resistivity_times_mean_free_path_1e-16_ohm_m2": 16.4, "lowest_plasma_frequency_eV": 3.93, "highest_plasma_frequency_eV": 4.14, "resistivity_times_mean_free_path_along_best_axis_1e-16_ohm_m2": 15.0, "resistivity_times_mean_free_path_along_worst_axis_1e-16_ohm_m2": 20.2}, "ground_state": {"method": "r²SCAN", "program": "dft", "energy_above_hull_meV_per_atom": 31, "magnetic_order": "none"}, "notes_on_the_results": {"notes": ["The plasma frequency is 4.14 eV in the ab plane and 3.93 along c, with a root mean square of 4.07. On their own k-mesh, these sums have 0.68 states per eV and atom at the Fermi level.", "The resistivity times λ is 15.0 × 10⁻¹⁶ Ω m² in the ab plane and 20.2 along c, with a harmonic mean of 16.4."]}, "run_times": {"this_property": ["r²SCAN single point with band energies (10 atoms, 192 k-points, bands at 40 k-points): 38 s on 4 vCPUs (AMD EPYC).", "r²SCAN single point with band energies, 4 runs (10 atoms, 192 k-points): from 15 s (bands at 90 k-points) to 40 s (bands at 320 k-points) on 16 vCPUs (AMD EPYC), summing to 1.8 min.", "BoltzTraP2, band interpolation and Boltzmann transport, 3 runs (10 atoms, 8 bands): from 5 s (40 irreducible k-points) to 7 s (196 irreducible k-points) on 4 vCPUs (AMD EPYC), summing to 19 s.", "Together these used 33 vCPU-minutes."]}}